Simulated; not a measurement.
{"formula": "FeAl2O4", "space_group": "Fd-3m", "property": "relaxed structure and ground state", "method": {"name": "r²SCAN0", "program": "dft", "in_general": "The crystal is relaxed with density functional theory in a plane-wave PAW code, using r²SCAN0, a hybrid of r²SCAN with a quarter of exact exchange, with spin. DFT starts from a learned potential's guess (PET-MAD or PET-OMat) where that lies near the starting structure, and from the starting structure too where the guess goes far. A few collinear magnetic orders are tried wherever a moment survives, and the relaxation keeps the starting symmetry unless such an order lowers it. All this is at 0 K, for perfectly ordered crystals, without zero-point energy, spin–orbit coupling, a Hubbard U or long-range dispersion forces. Here r²SCAN relaxes each crystal first and searches its magnetic orders. r²SCAN0 then relaxes it again on a coarser k-mesh, and its energy is corrected to the usual mesh by the change that r²SCAN shows between the two. In HSE06, where we tested it, that leaves an error of about 2 meV per atom in an insulator, and up to 20 in a metal. Where both functionals give a crystal no moments and a gap of over 0.15 eV, and r²SCAN shows that the coarser mesh displaces its structure, that is corrected in the same way."}, "structure": {"origin_choice": 2, "cell": {"a": 8.098}, "sites": [["Fe", "8a", 0.125, 0.125, 0.125], ["Al", "16d", 0.5, 0.5, 0.5], ["O", "32e", 0.2655, 0.2655, 0.2655]], "relaxed_in": "r²SCAN0", "starting_structure": "a calculated one from the Materials Project", "before_relaxation": {"space_group": "Fd-3m", "origin_choice": 2, "cell": {"a": 8.127}, "sites": [["Fe", "8a", 0.125, 0.125, 0.125], ["Al", "16d", 0.5, 0.5, 0.5], ["O", "32e", 0.2652, 0.2652, 0.2652]]}}, "values": {"volume_Å3_per_atom": 9.48, "density_g_per_cm3": 4.35, "formation_energy_eV_per_atom": -2.964, "band_gap_eV": 4.61, "least_direct_gap_eV": 4.93, "magnetic_order": "antiferromagnetic", "net_spin_moment_μB_per_formula_unit": 0.0, "largest_atomic_spin_moment_μB": 3.34}, "notes_on_the_results": {"notes": ["Relaxed FeAl₂O₄: space group Fd-3m, 14 atoms in the primitive cell, 9.48 Å³ per atom, 4.35 g/cm³", "Neighbours: Fe has 4 O at 1.97 Å [FeO₄ tetrahedron]. Al has 6 O at 1.91 Å [AlO₆ octahedron, angles 82 to 98°]. O has 3 Al at 1.91 Å and 1 Fe at 1.97 Å. The shortest Al–Al distance is 2.86 Å, Fe–Al 3.36 Å and Fe–Fe 3.51 Å.", "Formation energy: −2.964 eV per atom, from ferromagnetic bcc Fe (space group Im-3m), fcc Al (space group Fm-3m) and O₂ molecules.", "Magnetism: antiferromagnetic, with no net moment. Spins are opposed in all of the Fe–Fe pairs at 3.51 Å. The spins form alternating (100) layers, 2.0 Å apart. The moments within atomic spheres, whose radii are about 0.4 of each atom's shortest bond and so grow with it, are Fe ±3.34, O ±0.04 μB. r²SCAN searched the magnetic orders from 20 collinear starts, and its best with opposed spins was then relaxed in r²SCAN0, as were parallel spins. In r²SCAN0 it lies 14.7 meV per Fe below them. In r²SCAN itself, the best order with opposed spins lies 25 meV per Fe below parallel spins.", "The d or f electrons can settle in several states. Started from orbitals that a U had ordered, they end 11 meV per atom lower than from the usual start, before r²SCAN0 moves any atom, and that state is given. The U itself isn't in the result.", "This state strains the crystal by up to 1.7% and shifts atoms by up to 0.03 Å, which is averaged out in the structure above.", "r²SCAN had relaxed the crystal to 9.61 Å³ per atom.", "Band gap (r²SCAN0): 4.61 eV, indirect, from X to Γ. The least direct gap is 4.93 eV, at Γ. On this structure r²SCAN's gap is 0.75 eV, and its least direct gap is 0.77 eV."]}, "run_times": {"this_calculation": ["r²SCAN single point, 29 runs: from 3 s (14 atoms, 5×5×5 k-mesh, light settings) to 46 s (14 atoms, 7×7×7 k-mesh, spin-polarised) on 4 vCPUs, summing to 8.1 min.", "r²SCAN single point, 5 runs (28 atoms, spin-polarised): from 5 s (64 k-points, light settings) to 1.7 min (350 k-points) on 16 vCPUs, summing to 2.4 min.", "r²SCAN relaxation, 5 runs (spin-polarised): from 25 s (14 atoms, 7×7×7 k-mesh, 5 steps) to 90 s (14 atoms, 5×5×5 k-mesh, 10 steps) on 16 vCPUs, summing to 4.8 min.", "r²SCAN0 single point, 5 runs (14 atoms, spin-polarised): from 31 s to 1.7 min (both of those: 4×4×4 k-mesh) on 16 vCPUs, summing to 4.8 min.", "PBEsol+U single point, 4 runs (14 atoms, 16 k-points, spin-polarised): 5 to 10 s each on 4 vCPUs, summing to 29 s.", "PBEsol+U search for the lowest filling of the orbitals, 2 runs (14 atoms, 16 k-points, spin-polarised, light settings): 9 to 15 s each on 4 vCPUs (Intel Xeon).", "r²SCAN0 relaxation, 2 runs (14 atoms, 4×4×4 k-mesh, spin-polarised, 4 steps): 5.2 to 6.7 min each on 16 vCPUs.", "r²SCAN single point with band energies (14 atoms, 7×7×7 k-mesh, bands at 107 k-points, spin-polarised): 37 s on 16 vCPUs (Intel Xeon).", "r²SCAN single point with band energies (14 atoms, 7×7×7 k-mesh, bands at 6 k-points, spin-polarised): 43 s on 4 vCPUs (Intel Xeon).", "r²SCAN0 single point with band energies (14 atoms, 75 k-points, bands at 1 k-point, spin-polarised): 36 s on 16 vCPUs (AMD EPYC).", "Together these used 7.3 vCPU-hours."]}}